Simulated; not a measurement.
{"formula": "LiAlSiO4·H2O", "space_group": "Pna2_1", "property": "relaxed structure and formation energy", "method": {"name": "r²SCAN", "program": "dft", "known_error": "On oxides and halides in our tests, it missed measured formation enthalpies by 0.07 eV per atom and volumes by 1% on average. Its competing phases and elements may have used one too. Put on one zero, their energies agreed within 0.13 meV per atom in nine of ten, but about one magnetic run in fifty ended in another state."}, "notes": ["The hull is built from a list of measured and predicted phases of these elements, in the same method. Most of those were relaxed by a learned potential and then loosely by DFT, which in a few left the potential's cell as it was.", "The formation energy leaves out zero-point energy, which matters with so much hydrogen.", "A label such as H1 counts that element's sites, in the structure's order.", "The relaxed crystal is itself among the listed phases, one from the Materials Project.", "The gap in r²SCAN is typically 20 to 30% too narrow, by our tests."], "structure": {"cell": {"a": 10.466, "b": 8.123, "c": 4.961}, "sites": [["Li", "4a", 0.1908, 0.1859, 0], ["Al", "4a", 0.1548, 0.5853, 0.0062], ["H", "4a", 0.0188, 0.9529, 0.6235], ["H", "4a", 0.0254, 0.8307, 0.3738], ["Si", "4a", 0.1441, 0.3752, 0.5073], ["O", "4a", 0.0234, 0.0816, -0.0418], ["O", "4a", 0.0041, 0.6662, 0.0691], ["O", "4a", 0.1725, 0.399, 0.1866], ["O", "4a", 0.1839, 0.5449, 0.6639], ["O", "4a", 0.2306, 0.2247, 0.6223]], "relaxed_in": "r²SCAN", "before_relaxation": {"source": "a calculated one from the Materials Project", "space_group": "Pna2_1", "cell": {"a": 10.379, "b": 8.288, "c": 5.017}, "sites": [["Li", "4a", 0.1797, 0.1793, 0], ["Al", "4a", 0.1615, 0.576, 0.0049], ["H", "4a", 0.0058, 0.9771, 0.7002], ["H", "4a", 0.0634, 0.8419, 0.5155], ["Si", "4a", 0.1445, 0.3713, 0.5055], ["O", "4a", 0.0063, 0.0795, 0.0273], ["O", "4a", 0.0082, 0.6557, 0.0562], ["O", "4a", 0.1803, 0.3925, 0.1867], ["O", "4a", 0.1945, 0.5346, 0.6645], ["O", "4a", 0.2218, 0.2136, 0.6229]]}}, "values": {"formation_energy_eV_per_atom": -2.438, "energy_above_hull_meV_per_atom": 5, "cohesive_energy_eV_per_atom": 5.31, "band_gap_eV": 5.54, "gap_is_direct": false, "least_direct_gap_eV": 5.6, "density_g_per_cm3": 2.27, "volume_Å3_per_atom": 10.54, "magnetic_order": "none", "dimensions_of_bonding": 3, "is_polar": true, "nearest_neighbours_Å": {"H–O": 0.97, "Si–O": 1.62, "Al–O": 1.74, "Li–O": 1.92}, "neighbours": {"Li": "4 O at 1.92 to 1.97 Å [LiO₄ tetrahedron, angles 99 to 113°]", "Al": "4 O at 1.74 to 1.77 Å [AlO₄ tetrahedron]", "H1": "1 O at 0.97 Å, facing 1 O at 1.96 Å (O–H···O 151°)", "H2": "1 O at 0.97 Å, facing 1 O at 2.03 Å (O–H···O 138°)", "Si": "4 O (2 at 1.62, 1 at 1.63 and 1 at 1.64 Å) [SiO₄ tetrahedron]", "O1": "2 H at 0.97 Å (110° apart) and 1 Li at 1.96 Å", "O2": "1 Si at 1.62 Å and 1 Al at 1.74 Å (Si–O–Al 139°)", "O3, O4 and O5": "1 Si at 1.62 to 1.64 Å, 1 Al at 1.75 to 1.77 Å and 1 Li at 1.92 to 1.97 Å"}, "shortest_distances_of_other_pairs_Å": {"Li–Si": 2.93, "Al–Si": 3.01, "Li–Al": 3.05}, "lowest_mixture_of_other_formulas": [{"formula": "LiAlSiO4", "space_group": "R3", "share_of_atoms": 0.7, "formation_energy_eV_per_atom": -3.042, "structure_is_from": "the Materials Project"}, {"formula": "H2O", "space_group": "Cmc2_1", "share_of_atoms": 0.3, "formation_energy_eV_per_atom": -1.045, "structure_is_from": "the Materials Project"}], "energy_above_that_mixture_meV_per_atom": 5}, "measured": ["Measured at an unlisted temperature: a = 10.313 Å, b = 8.194 Å and c = 4.993 Å (Andersen and Ploug-Sørensen, Zeitschrift für Kristallographie 176, 67, 1986; COD 8103382). The relaxed volume is the same. In the measured cell, the relaxed fractional coordinates put every atom but H within 0.23 Å of its measured place, and every H within 0.36 Å. A measured place of H is often rough, above all where it was found with X-rays, which hardly see H and put it too near the atom that it is bonded to.", "Measured: volume 10.55 Å³/atom (diffraction)."], "notes_on_the_results": {"notes": ["DFT reaches this structure both by itself and after a learned potential has taken the relaxation's first steps. No distortion of lower symmetry was looked for, except any that an order of spins or orbitals brings, so the crystal may be unstable against one.", "Through its 4 O, Li shares corners with 3 Al and 3 Si. Through its 4 O, Al shares corners with 3 Li and 4 Si. Through its 4 O, Si shares corners with 3 Li and 4 Al.", "The formation energy is relative to bcc Li, fcc Al, H₂ molecules, diamond Si and O₂ molecules.", "No moments survive from a start with parallel spins.", "The band gap is indirect, from the zone-boundary point k = (0, 0.5, 0.5) to Γ. The least direct gap lies at Γ. Here k is in the reciprocal axes of the conventional cell."]}, "run_times": {"relaxation_and_ground_state": ["The learned potential PET-MAD, first guess at the structure, which DFT may not use (40 atoms): 26 s on 4 vCPUs (Intel Xeon).", "r²SCAN single point, 3 runs (40 atoms): from 14 s to 15 s (both of those: 24 k-points, spin-polarised) on 16 vCPUs (AMD EPYC), summing to 43 s.", "r²SCAN relaxation, 2 runs (40 atoms): 19 s (24 k-points, 9 steps) and 23 s (16 k-points, 12 steps) on 16 vCPUs (AMD EPYC).", "r²SCAN single point with band energies, 2 runs (40 atoms, 24 k-points): 9 s (bands at 15 k-points) and 28 s (bands at 57 k-points) on 16 vCPUs (AMD EPYC).", "Together these used 34 vCPU-minutes."]}}